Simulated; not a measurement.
{"reaction": "Ge(allyl)Cl3 → GeCl3 + allyl", "what": "Loss of allyl from (allyl)trichlorogermane as a radical, in the gas", "ligands": {"allyl": "allyl"}, "about": "Each species is calculated as one uncharged molecule in vacuum, in its lowest form found, whatever its form in a real solid, liquid or vapour. Molecules are chosen to fill series, and some have never been made.", "series": ["Loss of allyl from M(allyl)Cl3 as a radical, in the gas", "Loss of X from GeCl3X as a radical, in the gas"], "method": {"program": "The DFT code, in Gaussian basis sets, with all electrons and scalar relativity (X2C).", "structures": "Shapes, conformers and spins were searched with the learned potential OrbMol-v2. The lowest few of each spin were then relaxed in PBE0-D3(BJ), which also gave the harmonic vibrations. That used x2c-TZVPPall on C and H, and the energies' basis on other atoms.", "energies": "Single points on those structures, each with a search for lower electronic states, in x2c-TZVPPall (quadruple zeta from K on) with added diffuse functions, and with no counterpoise correction. Open shells are unrestricted, and so is a singlet where that lowers it. Each species has the spin that is lowest in ωB97M-V, which is the main method. ωB97M(2) is a double hybrid.", "CCSD(T)": "On restricted Hartree–Fock orbitals, in x2c-TZVPPall, plus MP2's change on going to x2c-QZVPPall with added diffuse functions. Hf to Hg instead have cc-pwCVTZ-PP and cc-pwCVQZ-PP, with core potentials. The valence is correlated, with any shells just under it, and the rest is frozen. It isn't extrapolated to a complete basis. Where CCSD(T)'s reference wasn't Hartree–Fock's lowest determinant, both runs of MP2 kept that reference, by maximum overlap. ", "thermal_terms": "An ideal gas at 1 bar, of rigid rotors with PBE0-D3(BJ)'s unscaled harmonic vibrations. The entropy of modes under about 100 cm⁻¹ is damped by Grimme's formula. Only one conformer counts, so entropies and free energies of floppy molecules are rough. All the methods share these terms, and the spin–orbit shift.", "charges_and_bond_orders": "Intrinsic charges and spin populations come from the DFT code's own form of intrinsic atomic orbitals, and bond orders are Wiberg–Mayer indices in similar orbitals.", "spin_orbit_coupling": "Only degenerate radicals' first-order lowering is counted, from their PBE0 orbitals, or for a free atom from the DFT code's built-in PBE atom."}, "check_against_measurements": "This reaction counts as unchecked, as the check had too few cases like it. On 36 measured main-group bond enthalpies (nearly all to H, halogens or alkyls, and none of them to Ga or In), ωB97M-V is off by a mean of 10 kJ/mol (3.1%), and passes the marks that were set beforehand.", "check_of_the_search": "Of 139 random reactions that were searched again, with 2.5 times the effort and other random starts, 0 of 263 species and 2 of 32 saddles came out over 4 kJ/mol lower. The largest fall in a barrier was 41 kJ/mol (13%). The reaction enthalpies moved by a mean of 0.1 kJ/mol (0.04%). That leaves out 1 whose repeat hadn't ended.", "doubts": ["Some of these results are doubtful; see the notes after them."], "products_less_reactants": {"enthalpy_at_298_K_kJ_per_mol": {"ωB97M-V": 258.5, "PBE0-D3(BJ)": 247.4, "r²SCAN-D4": 226.3, "ωB97M(2)": 272.8, "CCSD(T)": 272.1}, "agreement": "The 5 values agree on its sign. They span 46 kJ/mol, or 18% of ωB97M-V's.", "its_parts_kJ_per_mol": {"ωB97M-V electronic energy": 270.7, "spin–orbit shift": 0.0, "PBE0-D3(BJ) zero-point energy": -13.5, "heating to 298 K": 1.3}, "PBE0-D3(BJ)_entropy_at_298_K_J_per_mol_K": 169, "ωB97M-V_Gibbs_energy_at_1_bar_kJ_per_mol": {"298 K": 208, "500 K": 172, "700 K": 136}, "D3(BJ)_dispersion's_part_of_PBE0's_value_kJ_per_mol": 13.9}, "the_broken_bond_in_PBE0-D3(BJ)": {"ligand": "allyl", "binds": "by 1 of its 3 possible donor atoms", "distances_Å": {"Ge–C": [1.944, 2.838, 3.741]}, "sum_of_those_bonds'_orders": 0.88, "relaxed_force_constant_N_per_m": 242, "ligand's_intrinsic_charge_e": -0.15, "ligand's_Bader_charge_e": -0.22, "electronic_energy_to_part_the_unrelaxed_fragments_kJ_per_mol": 315, "their_relaxation_afterwards_kJ_per_mol": {"the rest": -1, "the ligand": -55}}, "ceilings_on_the_rate": {"method": "A rough ceiling, as no path was searched: the equilibrium constant, times the rate at which the two products would rejoin if every collision of hard spheres 5 Å across did so, and at most kT/h. A barrier to rejoining, a change of spin or the need to line up makes the real rate lower, perhaps by powers of ten. It's the forward rate alone, in the high-pressure limit, so a small molecule at a reactor's pressure can be far slower, and a surface far faster. The rates aren't checked against measurements, and an error of 10 kJ/mol changes one 8-fold at 300 °C. The methods share their entropies, whose error can be tenfold too, and isn't in the spread.", "200 °C": {"log10_of_the_rate_per_s": {"ωB97M-V": -9.7, "PBE0-D3(BJ)": -8.5, "r²SCAN-D4": -6.2, "ωB97M(2)": -11.3, "CCSD(T)": -11.2}, "spread_across_methods_in_powers_of_ten": 5.1, "in_ωB97M-V": {"set_by": "the products' parting", "ΔH_kJ_per_mol": 257, "log10_of_the_prefactor_of_exp(−ΔH/RT)_per_s": 18.7}}, "300 °C": {"log10_of_the_rate_per_s": {"ωB97M-V": -4.7, "PBE0-D3(BJ)": -3.7, "r²SCAN-D4": -1.8, "ωB97M(2)": -6.0, "CCSD(T)": -5.9}, "spread_across_methods_in_powers_of_ten": 4.2, "in_ωB97M-V": {"set_by": "the products' parting", "ΔH_kJ_per_mol": 257, "log10_of_the_prefactor_of_exp(−ΔH/RT)_per_s": 18.7}}, "400 °C": {"log10_of_the_rate_per_s": {"ωB97M-V": -1.2, "PBE0-D3(BJ)": -0.3, "r²SCAN-D4": 1.3, "ωB97M(2)": -2.3, "CCSD(T)": -2.2}, "spread_across_methods_in_powers_of_ten": 3.6, "in_ωB97M-V": {"set_by": "the products' parting", "ΔH_kJ_per_mol": 256, "log10_of_the_prefactor_of_exp(−ΔH/RT)_per_s": 18.6}}}, "species": [{"species": "Ge(allyl)Cl3", "name": "(allyl)trichlorogermane", "formula": "C3H5Cl3Ge", "spin": "singlet", "starts_relaxed": {"by the learned potential": 32, "by DFT, until clearly higher": 2}, "in_PBE0-D3(BJ)": {"bonds_to_the_centre": [{"ligand": "allyl", "count": 1, "binds": "by 1 of its 3 possible donor atoms", "distances_Å": {"Ge–C": [1.944, 2.838, 3.741]}, "sum_of_those_bonds'_orders": 0.88, "relaxed_force_constant_N_per_m": 242, "ligand's_intrinsic_charge_e": -0.15}, {"ligand": "Cl", "count": 3, "distances_Å": {"Ge–Cl": 2.135}, "bond_order": 0.88, "relaxed_force_constant_N_per_m": 251, "ligand's_intrinsic_charge_e": -0.3}], "angles_degrees": {"Cl–Ge–Cl": [108], "Cl–Ge–allyl": [111]}, "centre's_charge_e": {"intrinsic": 1.03, "Bader": 1.84}, "dipole_moment_D": 2.74, "highest_filled_level_eV": -7.83, "orbital_gap_eV": 6.26, "zero_point_energy_kJ_per_mol": 197.0, "entropy_at_298_K_J_per_mol_K": 425, "strongest_harmonic_infrared_bands_[cm⁻¹,km/mol]": [[406, 18], [434, 170], [549, 29], [803, 19], [961, 48]], "atoms_Å": "Ge 0.000 0.000 0.000; C 1.923 0.282 0.013; C 2.633 -0.916 0.532; C 3.150 -1.006 1.750; H 2.186 0.517 -1.020; H 2.087 1.166 0.632; H 2.693 -1.766 -0.141; H 3.096 -0.181 2.452; H 3.641 -1.910 2.085; Cl -0.516 -1.768 -1.080; Cl -1.014 1.641 -0.918; Cl -0.762 -0.206 1.980"}}, {"species": "GeCl3", "name": "germanium trichloride", "formula": "Cl3Ge", "spin": "doublet", "⟨S²⟩_in_ωB97M-V": 0.754, "starts_relaxed": {"by the learned potential": 16, "by DFT, until clearly higher": 3}, "in_PBE0-D3(BJ)": {"bonds_to_the_centre": [{"ligand": "Cl", "count": 3, "distances_Å": {"Ge–Cl": 2.149}, "bond_order": 0.96, "relaxed_force_constant_N_per_m": 230, "ligand's_intrinsic_charge_e": -0.26}], "angles_degrees": {"Cl–Ge–Cl": [109]}, "centre's_charge_e": {"intrinsic": 0.78, "Bader": 1.49}, "centre's_intrinsic_spin_population": 0.59, "dipole_moment_D": 1.15, "highest_filled_level_eV": -7.64, "orbital_gap_eV": 2.95, "zero_point_energy_kJ_per_mol": 9.8, "entropy_at_298_K_J_per_mol_K": 336, "strongest_harmonic_infrared_bands_[cm⁻¹,km/mol]": [[128, 3], [162, 4], [379, 9], [418, 183]], "atoms_Å": "Ge 0.000 0.000 0.000; Cl 1.586 -1.138 -0.899; Cl 0.638 2.044 0.179; Cl -0.378 -0.783 1.965"}}, {"species": "allyl", "name": "allyl radical", "formula": "C3H5", "smiles": "[CH2]C=C", "spin": "doublet", "⟨S²⟩_in_ωB97M-V": 0.783}], "notes_on_the_results": {"doubts": ["The DFT code warned of allyl in CCSD(T) (reference not lowest), so that method's value is less sure."]}, "run_times": ["search over shapes, conformers and spins, with the learned potential OrbMol-v2, 3 runs (4 to 12 atoms): 15 to 72 s each on 4 vCPUs (AMD EPYC).", "PBE0-D3(BJ) relaxations and vibrations, in the DFT code (12 atoms): 179 s on 8 vCPUs (AMD EPYC).", "single points in four functionals, with PBE0's charges and bond orders, in the DFT code (12 atoms): 101 s on 8 vCPUs (AMD EPYC).", "PBE0-D3(BJ) relaxations and vibrations, in the DFT code, 2 runs (4 to 8 atoms): 36 to 241 s each on 4 vCPUs (AMD EPYC).", "single points in four functionals, with PBE0's charges and bond orders, in the DFT code, 2 runs (4 to 8 atoms): 14 to 41 s each on 4 vCPUs (AMD EPYC).", "CCSD(T) in a triple-zeta basis, and MP2 in a quadruple-zeta one, in the DFT code (12 atoms): 106 s on 16 vCPUs (AMD EPYC).", "CCSD(T) in a triple-zeta basis, and MP2 in a quadruple-zeta one, in the DFT code, 3 runs (4 to 8 atoms): 27 to 48 s each on 8 vCPUs (AMD EPYC).", "PBE0-D3(BJ) single points of the two unrelaxed fragments, in the DFT code (4 atoms): 7 s on 4 vCPUs (AMD EPYC)."]}